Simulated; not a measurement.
{"material": "Au(111) on Si-ended W₅Si₃(110) (W₅Si₃ structure)", "family": "metal films on silicides and a germanide", "design": {"metal": "Au(111)", "substrate": "W5Si3(110):Si"}, "interface": "Au(111) on Si-ended W₅Si₃(110) (W₅Si₃ structure)", "metal_structure": "fcc", "model": "A clean film on a clean face, at 0 K. It is strained to a common cell with at least six of its atoms to a layer, and never to a smaller one or a multiple of that, even where the two lattices match, so it usually meets the face at many different sites. The work of adhesion is the work to part them, or twice the metal's surface energy if that is less. The contact angle follows from it by the Young–Dupré equation.", "method": "r²SCAN+rVV10 with PAW at 450 eV, in the DFT code. The learned potential PET-MAD searched for the face's reconstruction and the film's placing, and DFT relaxed the lowest that it found, with the ceramic's lower half held and the film's outer layers rigid. There is no dipole correction. Each material's crystal and surface energy, and an insulator's band edges, were calculated once beforehand, and aren't among this design's timed runs.", "check_against_measurements": {"summary": "No measurement of wetting was found for these crystals, so the values are unchecked. On insulating oxides and halides, the same method's changes were 0.73 J/m² off, against 0.84 for predicting none.", "properties": {}}, "warnings": ["This face's ending names its highest atoms, or an ionic crystal's highest cation, which needn't make up its whole outer plane."], "work_of_adhesion_J_per_m2": 2.3, "work_to_part_J_per_m2": 2.3, "work_to_part_before_sides_relax_J_per_m2": 2.72, "work_to_part_by_PET_MAD_J_per_m2": 1.5, "given_back_as_sides_relax_J_per_m2": {"film": 0.39, "ceramic": 0.03}, "contact_angle_degrees": 29, "metal_surface_energy_J_per_m2": 1.22, "ceramic_surface_energy_mean_of_both_faces_J_per_m2": 2.75, "first_layer_above_highest_ceramic_atom_angstrom": 1.72, "first_layer_to_nearest_ceramic_atom": {"Au–W": {"least_angstrom": 2.8, "mean_angstrom": 3.28, "film_atoms": 14, "film_atoms_near_the_least": 8, "near_means_within_angstrom": 0.35}, "Au–Si": {"least_angstrom": 2.39, "mean_angstrom": 2.57, "film_atoms": 14, "film_atoms_near_the_least": 13, "near_means_within_angstrom": 0.35}}, "in_the_top_angstrom_of_a_cell_of_the_bare_face": "3 Si", "area_angstrom2": 100.4, "film_principal_strains": [0.0562, -0.0672], "angle_as_laid_between_film_shortest_in_plane_bond_and_face_shortest_repeat_degrees": 28.8, "k_mesh": [5, 2, 1], "crystals": ["W₅Si₃ is indexed in I4/mcm, with a = 9.601 Å, c = 4.930 Å, as DFT relaxed it. It started from the Materials Project's entry mp-31219, which PET-MAD relaxed first."], "structure_relaxed_by_PET_MAD": {"cell_angstrom": [[1.683, 4.634, 0.0], [-19.984, 4.634, 0.0], [0.0, 0.0, 32.979]], "elements": ["W", "W", "W", "W", "W", "W", "Si", "Si", "Si", "W", "W", "W", "W", "W", "W", "Si", "Si", "Si", "Si", "Si", "Si", "W", "W", "W", "W", "W", "W", "W", "W", "W", "W", "W", "W", "Si", "Si", "Si", "W", "W", "W", "W", "W", "W", "Si", "Si", "Si", "Si", "Si", "Si", "W", "W", "W", "W", "W", "W", "Si", "Si", "Si", "W", "W", "W", "W", "W", "W", "Si", "Si", "Si", "Si", "Si", "Si", "W", "W", "W", "W", "W", "W", "W", "W", "W", "W", "W", "W", "Si", "Si", "Si", "W", "W", "W", "W", "W", "W", "Si", "Si", "Si", "Si", "Si", "Si", "Au", "Au", "Au", "Au", "Au", "Au", "Au", "Au", "Au", "Au", "Au", "Au", "Au", "Au", "Au", "Au", "Au", "Au", "Au", "Au", "Au", "Au", "Au", "Au", "Au", "Au", "Au", "Au", "Au", "Au", "Au", "Au", "Au", "Au", "Au", "Au", "Au", "Au", "Au", "Au", "Au", "Au", "Au", "Au", "Au", "Au", "Au", "Au", "Au", "Au", "Au", "Au", "Au", "Au", "Au", "Au"], "positions_angstrom": [[-3.563, 3.916, 5.769], [-10.785, 3.916, 5.769], [-16.325, 8.55, 5.769], [-1.138, 3.035, 5.77], [-8.361, 3.035, 5.77], [-13.9, 7.67, 5.77], [-3.191, 1.157, 5.5], [-8.73, 5.792, 5.5], [-15.953, 5.792, 5.5], [-0.924, 0.335, 6.568], [-6.464, 4.969, 6.568], [-13.686, 4.969, 6.568], [-5.456, 1.98, 6.569], [-10.995, 6.614, 6.569], [-18.218, 6.614, 6.569], [-4.51, 4.259, 7.984], [-11.732, 4.259, 7.984], [-17.272, 8.893, 7.984], [-0.186, 2.692, 7.984], [-7.409, 2.692, 7.984], [-12.948, 7.326, 7.984], [-2.771, 2.309, 7.965], [-8.311, 6.944, 7.965], [-15.533, 6.944, 7.965], [-1.925, 4.643, 7.967], [-9.147, 4.643, 7.967], [-16.37, 4.643, 7.967], [-5.428, 1.971, 9.3], [-10.968, 6.605, 9.3], [-18.19, 6.605, 9.3], [-0.952, 0.346, 9.299], [-6.492, 4.98, 9.299], [-13.714, 4.98, 9.299], [-3.19, 1.16, 10.248], [-8.729, 5.794, 10.248], [-15.952, 5.794, 10.248], [-1.062, 3.008, 10.334], [-8.284, 3.008, 10.334], [-13.824, 7.643, 10.334], [-3.636, 3.943, 10.335], [-10.859, 3.943, 10.335], [-16.398, 8.577, 10.335], [1.262, 3.476, 11.352], [-5.96, 3.476, 11.352], [-13.183, 3.476, 11.352], [0.421, 1.159, 11.352], [-5.119, 5.793, 11.352], [-12.341, 5.793, 11.352], [-4.468, 1.635, 12.368], [-10.014, 6.26, 12.368], [-17.238, 6.255, 12.371], [-1.899, 0.702, 12.376], [-7.442, 5.331, 12.365], [-14.67, 5.323, 12.368], [-2.348, 3.473, 12.47], [-9.575, 3.466, 12.469], [-15.121, 8.092, 12.471], [-0.098, 2.66, 13.391], [-7.316, 2.659, 13.382], [-12.868, 7.28, 13.384], [-4.593, 4.298, 13.388], [-11.827, 4.284, 13.385], [-17.366, 8.92, 13.399], [-5.332, 1.948, 14.762], [-10.89, 6.558, 14.764], [-18.122, 6.568, 14.764], [-1.027, 0.374, 14.778], [-6.575, 5.013, 14.749], [-13.811, 4.986, 14.756], [-1.908, 4.659, 14.74], [-9.148, 4.642, 14.739], [-16.385, 4.625, 14.745], [-2.75, 2.351, 14.785], [-9.986, 2.333, 14.776], [-15.543, 6.952, 14.78], [-4.558, 4.29, 16.119], [-11.782, 4.247, 16.12], [-17.329, 8.899, 16.174], [-0.132, 2.675, 16.171], [-7.358, 2.683, 16.119], [-12.924, 7.272, 16.131], [-2.31, 3.61, 17.143], [-9.548, 3.519, 17.175], [-15.109, 8.104, 17.195], [-1.894, 0.733, 17.13], [-7.435, 5.314, 17.097], [-14.69, 5.262, 17.102], [-4.465, 1.648, 17.119], [-10.011, 6.23, 17.122], [-17.266, 6.224, 17.105], [0.404, 1.174, 18.249], [-5.078, 5.787, 18.145], [-12.312, 5.734, 18.152], [-18.768, 8.115, 18.212], [-5.984, 3.482, 18.191], [-13.227, 3.448, 18.154], [-11.412, 10.507, 20.458], [-10.782, 7.718, 20.445], [-13.902, 11.374, 19.307], [-13.439, 8.641, 20.016], [-17.38, 11.657, 20.446], [-16.049, 9.439, 19.718], [-20.978, 11.79, 19.266], [-19.537, 9.656, 20.15], [-23.278, 12.702, 20.47], [-22.693, 9.813, 20.08], [-25.996, 13.54, 19.976], [-25.542, 10.842, 20.481], [-28.663, 14.298, 19.957], [-28.23, 11.57, 19.311], [-12.66, 7.24, 22.789], [-10.304, 9.172, 22.772], [-15.534, 7.792, 21.97], [-13.222, 9.898, 22.683], [-18.262, 8.425, 22.702], [-16.014, 10.387, 22.658], [-21.181, 9.04, 22.417], [-18.966, 11.035, 22.67], [-24.016, 9.703, 22.72], [-21.729, 11.692, 22.568], [-27.021, 10.378, 22.734], [-24.75, 12.348, 22.801], [-29.726, 11.095, 22.672], [-27.542, 13.044, 22.325], [-11.998, 8.65, 25.111], [-11.412, 6.001, 25.111], [-14.853, 9.312, 25.111], [-14.267, 6.664, 25.111], [-17.708, 9.974, 25.111], [-17.122, 7.326, 25.111], [-20.563, 10.636, 25.111], [-19.977, 7.988, 25.111], [-23.418, 11.298, 25.111], [-22.832, 8.65, 25.111], [-26.273, 11.96, 25.111], [-25.687, 9.312, 25.111], [-29.128, 12.622, 25.111], [-28.542, 9.974, 25.111], [-11.437, 10.194, 27.479], [-10.851, 7.546, 27.479], [-14.292, 10.856, 27.479], [-13.706, 8.208, 27.479], [-17.147, 11.519, 27.479], [-16.561, 8.87, 27.479], [-20.002, 12.181, 27.479], [-19.416, 9.532, 27.479], [-22.857, 12.843, 27.479], [-22.271, 10.194, 27.479], [-25.712, 13.505, 27.479], [-25.126, 10.856, 27.479], [-28.567, 14.167, 27.479], [-27.981, 11.519, 27.479]]}, "structure_relaxed_by_DFT": {"cell_angstrom": [[1.683, 4.634, 0.0], [-19.984, 4.634, 0.0], [0.0, 0.0, 32.979]], "elements": ["W", "W", "W", "W", "W", "W", "Si", "Si", "Si", "W", "W", "W", "W", "W", "W", "Si", "Si", "Si", "Si", "Si", "Si", "W", "W", "W", "W", "W", "W", "W", "W", "W", "W", "W", "W", "Si", "Si", "Si", "W", "W", "W", "W", "W", "W", "Si", "Si", "Si", "Si", "Si", "Si", "W", "W", "W", "W", "W", "W", "Si", "Si", "Si", "W", "W", "W", "W", "W", "W", "Si", "Si", "Si", "Si", "Si", "Si", "W", "W", "W", "W", "W", "W", "W", "W", "W", "W", "W", "W", "Si", "Si", "Si", "W", "W", "W", "W", "W", "W", "Si", "Si", "Si", "Si", "Si", "Si", "Au", "Au", "Au", "Au", "Au", "Au", "Au", "Au", "Au", "Au", "Au", "Au", "Au", "Au", "Au", "Au", "Au", "Au", "Au", "Au", "Au", "Au", "Au", "Au", "Au", "Au", "Au", "Au", "Au", "Au", "Au", "Au", "Au", "Au", "Au", "Au", "Au", "Au", "Au", "Au", "Au", "Au", "Au", "Au", "Au", "Au", "Au", "Au", "Au", "Au", "Au", "Au", "Au", "Au", "Au", "Au"], "positions_angstrom": [[-3.563, 3.916, 5.769], [-10.785, 3.916, 5.769], [-16.325, 8.55, 5.769], [-1.138, 3.035, 5.77], [-8.361, 3.035, 5.77], [-13.9, 7.67, 5.77], [-3.191, 1.157, 5.5], [-8.73, 5.792, 5.5], [-15.953, 5.792, 5.5], [-0.924, 0.335, 6.568], [-6.464, 4.969, 6.568], [-13.686, 4.969, 6.568], [-5.456, 1.98, 6.569], [-10.995, 6.614, 6.569], [-18.218, 6.614, 6.569], [-4.51, 4.259, 7.984], [-11.732, 4.259, 7.984], [-17.272, 8.893, 7.984], [-0.186, 2.692, 7.984], [-7.409, 2.692, 7.984], [-12.948, 7.326, 7.984], [-2.771, 2.309, 7.965], [-8.311, 6.944, 7.965], [-15.533, 6.944, 7.965], [-1.925, 4.643, 7.967], [-9.147, 4.643, 7.967], [-16.37, 4.643, 7.967], [-5.428, 1.971, 9.3], [-10.968, 6.605, 9.3], [-18.19, 6.605, 9.3], [-0.952, 0.346, 9.299], [-6.492, 4.98, 9.299], [-13.714, 4.98, 9.299], [-3.19, 1.16, 10.248], [-8.729, 5.794, 10.248], [-15.952, 5.794, 10.248], [-1.062, 3.008, 10.334], [-8.284, 3.008, 10.334], [-13.824, 7.643, 10.334], [-3.636, 3.943, 10.335], [-10.859, 3.943, 10.335], [-16.398, 8.577, 10.335], [1.262, 3.476, 11.352], [-5.96, 3.476, 11.352], [-13.183, 3.476, 11.352], [0.421, 1.159, 11.352], [-5.119, 5.793, 11.352], [-12.341, 5.793, 11.352], [-4.468, 1.631, 12.361], [-10.015, 6.257, 12.362], [-17.238, 6.255, 12.368], [-1.905, 0.698, 12.365], [-7.448, 5.329, 12.357], [-14.676, 5.322, 12.361], [-2.349, 3.464, 12.47], [-9.578, 3.46, 12.468], [-15.124, 8.088, 12.471], [-0.103, 2.658, 13.381], [-7.32, 2.659, 13.369], [-12.871, 7.282, 13.377], [-4.59, 4.295, 13.37], [-11.828, 4.284, 13.372], [-17.367, 8.919, 13.392], [-5.329, 1.952, 14.736], [-10.882, 6.567, 14.742], [-18.123, 6.563, 14.75], [-1.036, 0.373, 14.754], [-6.578, 5.016, 14.725], [-13.816, 5.003, 14.735], [-1.914, 4.647, 14.728], [-9.15, 4.638, 14.724], [-16.388, 4.625, 14.734], [-2.752, 2.339, 14.778], [-9.986, 2.329, 14.767], [-15.547, 6.954, 14.777], [-4.547, 4.288, 16.076], [-11.771, 4.255, 16.075], [-17.332, 8.905, 16.14], [-0.141, 2.674, 16.134], [-7.37, 2.688, 16.075], [-12.932, 7.282, 16.087], [-2.301, 3.629, 17.123], [-9.546, 3.531, 17.134], [-15.111, 8.127, 17.156], [-1.895, 0.739, 17.099], [-7.437, 5.319, 17.067], [-14.694, 5.28, 17.08], [-4.465, 1.654, 17.09], [-10.006, 6.237, 17.095], [-17.252, 6.225, 17.084], [0.41, 1.16, 18.217], [-5.079, 5.804, 18.08], [-12.312, 5.753, 18.095], [-18.778, 8.111, 18.163], [-5.972, 3.492, 18.134], [-13.217, 3.462, 18.091], [-11.437, 10.502, 20.379], [-10.776, 7.729, 20.366], [-13.916, 11.421, 19.273], [-13.442, 8.626, 19.887], [-17.521, 11.672, 20.363], [-16.017, 9.53, 19.714], [-20.994, 11.795, 19.207], [-19.584, 9.668, 20.096], [-23.275, 12.719, 20.384], [-22.659, 9.798, 20.07], [-25.99, 13.564, 19.903], [-25.523, 10.855, 20.391], [-28.67, 14.322, 19.826], [-28.21, 11.588, 19.263], [-12.679, 7.249, 22.66], [-10.314, 9.176, 22.653], [-15.501, 7.825, 21.906], [-13.268, 9.896, 22.552], [-18.219, 8.445, 22.535], [-16.028, 10.41, 22.545], [-21.169, 9.048, 22.408], [-18.971, 11.036, 22.607], [-24.012, 9.729, 22.603], [-21.722, 11.707, 22.462], [-27.033, 10.393, 22.616], [-24.782, 12.374, 22.67], [-29.742, 11.075, 22.579], [-27.591, 13.028, 22.14], [-11.988, 8.642, 24.928], [-11.402, 5.994, 24.928], [-14.843, 9.304, 24.928], [-14.257, 6.656, 24.928], [-17.698, 9.966, 24.928], [-17.112, 7.318, 24.928], [-20.553, 10.628, 24.928], [-19.967, 7.98, 24.928], [-23.408, 11.29, 24.928], [-22.822, 8.642, 24.928], [-26.262, 11.952, 24.928], [-25.676, 9.304, 24.928], [-29.117, 12.614, 24.928], [-28.531, 9.966, 24.928], [-11.427, 10.187, 27.295], [-10.841, 7.539, 27.295], [-14.282, 10.849, 27.295], [-13.696, 8.201, 27.295], [-17.137, 11.511, 27.295], [-16.551, 8.863, 27.295], [-19.992, 12.173, 27.295], [-19.406, 9.525, 27.295], [-22.846, 12.835, 27.295], [-22.26, 10.187, 27.295], [-25.701, 13.497, 27.295], [-25.115, 10.849, 27.295], [-28.556, 14.159, 27.295], [-27.97, 11.511, 27.295]]}, "run_times": ["search of a film's placings with PET-MAD (152 atoms): 147 s on 16 vCPUs (AMD EPYC).", "r²SCAN+rVV10 relaxation of a slab, 5 runs (56 to 152 atoms): 56 to 1,294 s each on 16 vCPUs (AMD EPYC, Intel Xeon)."]}